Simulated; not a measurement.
{"formula": "HoB2C2", "space_group": "P4/mbm", "property": "optical response and colour of a metal", "method": {"name": "r²SCAN", "program": "our DFT code", "known_error": "In our tests on 21 metals, its reflectance near 633 nm missed the measured one by 4 percentage points in the median, but by 19 to 28 in copper, TiN and AuAl₂, and in an earlier test by 38 in VN."}, "notes": ["The spectrum is that of independent particles, without local fields or spin–orbit coupling. The free electrons' damping isn't calculated, but taken as 0.1 eV. The transitions between bands are smeared by 0.1 eV, and their lifetimes, which would smooth peaks and dips, are left out.", "A reflectance is a flat surface's at normal incidence, and the colour is that of its mirror reflection in daylight. They and ε are means over polarisations. The film is free-standing and has that mean ε, and the sunlight is AM1.5G. The sphere is far smaller than the wavelength, and a value for a range is a mean over photon energy. The dip is the lowest clear local minimum from 390 to 750 nm, and its place is only rough.", "The 4f electrons of Ho are held in the core, so every transition from or to them is missing.", "The lowest plasmon is taken as the first energy at which ε₁ rises through zero with an ε₂ under 2, or under 5 if that zero is sharp. The strongest peak of energy loss can lie far higher.", "The remaining notes are on the crystal's structure and ground state.", "Ho is calculated as trivalent, with its 4f electrons held in the core, so their moment and levels are left out. Its PAW file is pslibrary's, regenerated with an added f projector that was set by agreement with VASP."], "values": {"unscreened_plasma_energy_of_free_electrons_eV": 5.32, "polarisation_of_plasmon_and_onset": "none, as they are those of the mean ε", "lowest_plasmon_eV": 1.7, "interband_onset_eV": null, "width_of_clear_window_above_plasmon_eV": 0.0, "reflectance_percent": {"450 nm": 21, "550 nm": 24, "633 nm": 47, "650 nm": 47}, "permittivity_at_633_nm": {"ε1": 0.35, "ε2": 6.5}, "dip_in_reflectance": {"wavelength_nm": 440, "reflectance_percent": 21}, "interband_ε2": {"0.5 eV": 18, "0.75 eV": 15, "1 eV": 4.8, "1.25 eV": 2.3, "1.5 eV": 1.3, "2 eV": 5.8, "3 eV": 4.3, "5 eV": 4.7}, "colour_CIELAB": {"L*": 60, "a*": 18, "b*": 12, "C*": 22}, "sunlight_absorbed_by_an_opaque_piece_percent": 47, "daylight_through_a_10_nm_film_percent": 65, "width_of_hyperbolic_range_eV": 0.14, "absorption_of_a_small_sphere_in_water_um2_per_um3": {"400 to 700 nm": 25, "700 to 1350 nm": 15}, "mean_interband_ε2_from_800_to_2500_nm": 8.0}, "structure": {"cell": {"a": 5.324, "c": 3.531}, "sites": [["Ho", "2a", 0, 0, 0], ["B", "4h", 0.1362, 0.6362, 0.5], ["C", "4h", 0.3377, 0.8377, 0.5]], "relaxed_in": "r²SCAN", "starting_structure": "a measured one from the Crystallography Open Database"}, "ground_state": {"method": "r²SCAN", "program": "our DFT code", "energy_above_hull_meV_per_atom": 0, "magnetic_order_without_4f_moments": "none"}, "notes_on_the_results": {"notes": ["With the transitions between bands, the lowest plasmon lies at 1.70 eV, where the mean ε₁ rises through zero and ε₂, with the free electrons' part, is 2.8. With such a loss a zero counts only if its width is under a fifth of its energy, and this one's width is 0.25 eV, which depends on the assumed damping. By axis, the lowest plasmons are: 1.56 eV across c and none under 8 eV (a zero at 2.35 eV is too damped) along c.", "Up to 8 eV, the mean ε₂ of the transitions between bands has local peaks of 21 at 0.6 eV, 6.1 at 2.0 eV and 6.6 at 4.4 eV. It is already over 1 at 0.3 eV, the lowest energy that is looked at, so no onset is given. It is over 1 at the plasmon, so no clear window, in which it would stay under 1, opens there.", "At 633 nm, by axis, ε is 2.3 + 8.8i across c and −3.6 + 1.9i along c. Depending on the polarisation, it reflects 36% across c and 68% along c, a contrast of 32 points.", "Between 0.5 and 5 eV, a small sphere of it in water absorbs with its most prominent peak at 1.43 eV, where its cross-section for each volume is 58 μm² per μm³ and ε is −3.4 + 1.8i for the polarisation that absorbs most. The sphere's plasmon needs ε₁ near −3.5 and a small ε₂.", "From 1.63 eV to 1.77 eV the crystal is hyperbolic: ε₁ is negative for one polarisation and positive for another, and in both larger in size than ε₂. The loss matters least at 1.68 eV, where ε is 3.5 + 2.6i across c and −8.4 + 2.3i along c. Its lower end is set by the positive ε₁, and just beyond it ε is 1.8 + 1.8i across c. Its upper end is set by the positive ε₁, and just beyond it ε is 5.3 + 5.3i across c."]}, "run_times": {"this_property": ["Our DFT code, r²SCAN single point with independent-particle optics (10 atoms, 588 k-points, 45 empty bands): 2.9 min on 4 vCPUs (AMD EPYC)."]}}